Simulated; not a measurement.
{"formula": "Ba2DySbO6", "space_group": "Fm-3m", "property": "electric field gradients and quadrupole couplings", "method": {"name": "r²SCAN", "program": "our DFT code", "known_error": "In our tests on 74 crystals, 83 quadrupole couplings of various elements lay typically 10% from the measured ones, and within 25% four times in five, though small ones can be far off."}, "notes": ["The gradients are for atoms at rest. Vzz is the tensor's principal value of largest size. A coupling is the size of eQVzz/h, for the isotope's tabulated quadrupole moment Q (Stone, IAEA, INDC(NDS)-0833, 2021).", "Spin–orbit coupling is left out, which can move the gradients at and beside Sb. In our tests it moved some heavy elements' by next to nothing, and Bi's in Bi₂Se₃ by over half.", "Any hyperfine field from the 4f moments of Dy is left out.", "The remaining notes are on the crystal's structure and ground state.", "Dy is calculated as trivalent, with its 4f electrons held in the core, so their moment and levels are left out. Its PAW file is pslibrary's, regenerated with an added f projector that was set by agreement with VASP.", "The gap in r²SCAN is usually too narrow, but the 4f levels that are left out, above all Pr's and Tb's, can really lie inside a wide gap, and make the real one narrower still.", "The ground state's values with spin–orbit coupling are our DFT code's without it, plus the changes that VASP finds in r²SCAN, since our DFT code can't add it with our PAW files that hold 4f electrons in the core."], "values": {"sites": {"Ba": {"Vzz_1e21_V_per_m2": 0.0}, "Dy": {"Vzz_1e21_V_per_m2": 0.0}, "Sb": {"Vzz_1e21_V_per_m2": 0.0}, "O": {"Vzz_1e21_V_per_m2": 6.46, "asymmetry": 0.0, "Vzz_axis": "along ⟨100⟩ (along its bonds to Dy and Sb)", "isotope": "17O", "quadrupole_coupling_size_MHz": 4.0, "highest_NQR_line_MHz": 1.2}}}, "structure": {"cell": {"a": 8.434}, "sites": [["Ba", "8c", 0.25, 0.25, 0.25], ["Dy", "4a", 0, 0, 0], ["Sb", "4b", 0.5, 0.5, 0.5], ["O", "24e", 0.2639, 0, 0]], "relaxed_in": "r²SCAN", "starting_structure": "a measured one from the Crystallography Open Database"}, "ground_state": {"method": "r²SCAN", "program": "our DFT code", "energy_above_hull_meV_per_atom": 0, "magnetic_order_without_4f_moments": "none"}, "notes_on_the_results": {"notes": ["Among the atoms of O, Vzz lies along 3 different directions.", "By Löwdin's projections, O's p orbital along the axis of Vzz holds 1.56 electrons, and the two across it 1.74 each on average. These counts move charge from anions to cations, so they compare only between sites with like neighbours, and to about 0.03 electron. In our tests an imbalance of under 0.2 electron followed the gradient poorly."]}, "run_times": {"this_property": ["Our DFT code, r²SCAN single point with electric field gradients (10 atoms, 7×7×7 k-mesh): 5 s on 4 vCPUs (AMD EPYC).", "Our DFT code, r²SCAN single point (10 atoms, 7×7×7 k-mesh): 7 s on 4 vCPUs (AMD EPYC).", "Together these used 48 vCPU-seconds."]}}